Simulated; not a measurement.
{"formula": "Rh2Pt5Cu2", "space_group": "C2/m", "property": "electric field gradients and quadrupole couplings", "method": {"name": "r²SCAN", "program": "dft", "known_error": "These runs use the DFT code's usual PAW data, as the ground state did."}, "notes": ["The gradients are for atoms at rest. Vzz is the tensor's principal value of largest size. A coupling is the size of eQVzz/h, for the isotope's tabulated quadrupole moment Q (Stone, IAEA, INDC(NDS)-0833, 2021). A site's number counts its element's sites in the structure's order.", "Spin–orbit coupling is left out, which can move the gradients at and beside Pt. In our tests it moved some heavy elements' by next to nothing, and Bi's in Bi₂Se₃ by over half.", "The gradients are those of the magnetic state, whose order, uneven filling of the orbitals or slight distortion can give a site a gradient or an asymmetry that the structure's symmetry forbids. Where it makes a site's atoms differ, the largest is given. An NQR line leaves out the hyperfine field of that order, which would split it.", "The remaining notes are on the crystal's structure and ground state.", "The magnetic orders were compared without spin–orbit coupling, which is strong on Rh, and can change which is lowest."], "caution": "Some of these results are doubtful; see the notes after them.", "structure": {"cell": {"a": 11.438, "b": 3.87, "c": 6.085, "beta": 108.27}, "sites": [["Rh", "4i", 0.3314, 0, 0.0075], ["Pt", "2a", 0, 0, 0], ["Pt", "4i", 0.1182, 0, 0.6651], ["Pt", "4i", 0.4386, 0, 0.666], ["Cu", "4i", 0.2214, 0, 0.3335]], "relaxed_in": "r²SCAN", "starting_structure": "a calculated one from the Alexandria database"}, "values": {"sites": {"Rh": {"Vzz_1e21_V_per_m2": -1.6, "asymmetry": 0.49}, "Pt1": {"Vzz_1e21_V_per_m2": 2.76, "asymmetry": 0.43, "Vzz_axis": "at 73° to its shortest bond (to Cu)"}, "Pt2": {"Vzz_1e21_V_per_m2": -4.02, "asymmetry": 0.44, "Vzz_axis": "along its bonds to Cu and Pt"}, "Pt3": {"Vzz_1e21_V_per_m2": -2.18, "asymmetry": 0.76, "Vzz_axis": "along b"}, "Cu": {"Vzz_1e21_V_per_m2": 1.51, "asymmetry": 0.11, "isotope": "63Cu", "quadrupole_coupling_size_MHz": 8.05, "highest_NQR_line_MHz": 4.03}}}, "ground_state": {"method": "r²SCAN", "program": "dft", "energy_above_hull_meV_per_atom": 63, "magnetic_order": "antiferromagnetic"}, "notes_on_the_results": {"notes": ["By Löwdin's projections in the DFT code, Pt1's d orbitals hold 8.97 electrons, and dxy + dx²−y² − (dxz + dyz)/2 − dz² is +0.01, with z along the axis of Vzz; Pt2's d orbitals hold 8.98 electrons, and dxy + dx²−y² − (dxz + dyz)/2 − dz² is −0.10, with z along the axis of Vzz; Pt3's d orbitals hold 9.00 electrons, and dxy + dx²−y² − (dxz + dyz)/2 − dz² is 0.00, with z along the axis of Vzz. These counts move charge from anions to cations, so they compare only between sites with like neighbours, and to about 0.03 electron. A positive imbalance makes Vzz more positive, but uneven p orbitals, which aren't counted, often outweigh it.", "The gradient at Pt1, Pt2 and Pt3 is what is left of large parts that cancel.", "At Rh and Cu, a coarser mesh of k-points may change the gradient by up to a quarter, or by 0.04 × 10²¹ V/m² where it is small.", "We haven't compared a gradient at Pt1, Pt2 and Pt3 with measurement, so the known error doesn't cover it.", "The remaining notes are on the crystal's structure and ground state.", "DFT often gives a metal weak moments that the real one lacks, so this one's may not be real.", "Spin–orbit coupling takes the ground state's largest spin moment from 0.60 to 0.40 μB."]}, "run_times": {"this_property": ["r²SCAN single point with electric field gradients (18 atoms, 864 k-points, spin-polarised): 2.8 min on 16 vCPUs (Intel Xeon).", "r²SCAN single point with electric field gradients on a coarser k-mesh as a check (18 atoms, 432 k-points, spin-polarised): 2.1 min on 16 vCPUs (Intel Xeon).", "r²SCAN single point (18 atoms, 432 k-points, spin-polarised): 2.7 min on 16 vCPUs (AMD EPYC).", "Together these used 2.0 vCPU-hours."]}}